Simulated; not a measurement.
{"formula": "AgMnInTe3", "space_group": "Cm", "property": "lattice thermal conductivity", "of": {"temperature_K": 300}, "method": {"name": "the phonons' Boltzmann equation with three-phonon, four-phonon and isotope scattering but none by spins, and wave-like tunnelling between branches, on forces from r²SCAN+rVV10", "program": "The DFT code, phono3py 4.13 and FourPhonon 1.3, with our own scripts for the force constants", "known_error": "In our test of r²SCAN near 300 K on 44 crystals that are bonded in three dimensions, it lay typically 13% above single crystals' measured values and 50% above polycrystals', and one in ten was off by a factor of 2. None of those was a metal or a magnet, or held hydrogen."}, "notes": ["The crystal is taken as perfectly ordered, and any mixing of its elements on one kind of site, as in a solid solution, would usually lower the conductivity, and greatly if their masses differ widely.", "The conductivity is a mean over directions, for the perfect lattice as it is at 0 K, whether or not that survives to this temperature.", "The force constants were fitted to the forces in 118 randomly displaced supercells, with Born charges found by perturbation theory with PBEsol+U, on the crystal as relaxed in that, with a U of 3.9 eV on Mn.", "The strongest bonds set the cubic forces' share, which says little of a loosely held atom.", "The carriers' medians are weighted by the heat that each mode carries, and that of the free path needn't be the product of the other two. These medians follow whichever modes still carry the heat, so more scattering can raise them.", "Branches are counted from the lowest at each wavevector.", "The phonons' mesh has 2,210 wavevectors, and a listed mode's share of the heat is that of all its equivalent wavevectors together. The modes nearest Γ also stand for the longer waves that the mesh misses, so their shares, and those of the lowest frequencies, depend on the mesh. The four-phonon rates are sampled at random, so the lifetime and share of a mode that is scattered mostly that way can be far off.", "Tunnelling between branches is in the conductivity, and is left out of the shares of the heat and of the medians.", "An element's sites are numbered in the order in which the structure lists them.", "The heat capacity and the diffusivity too are the vibrations' alone.", "Wavevectors q are in the reciprocal axes of the conventional cell.", "The values leave out spin–orbit coupling.", "The remaining notes are on the crystal's structure and ground state.", "Without a U, the gap in r²SCAN+rVV10 of a compound with moments on an open d shell can be several times too narrow.", "r²SCAN+rVV10 can choose the wrong magnetic order, or give one to a crystal that really has none."], "structure": {"cell": {"a": 14.939, "b": 4.511, "c": 6.404, "beta": 115.21}, "sites": [["Ag", "2a", 0, 0, 0], ["Mn", "2a", 0.3362, 0, 0.3369], ["In", "2a", 0.6657, 0, 0.6827], ["Te", "2a", 0.17, 0, 0.4168], ["Te", "2a", 0.4946, 0, 0.7472], ["Te", "2a", 0.8357, 0, 0.1008]], "relaxed_in": "r²SCAN+rVV10", "starting_structure": "a calculated one, made by putting other elements into a structure from the Materials Project or the Crystallography Open Database and relaxing it with the learned potential PET-OMat"}, "values": {"conductivity_W_per_m_K": 1.8, "conductivity_by_axis_W_per_m_K": {"a": 1.7, "b": 2.0, "c": 1.6}, "isotopically_pure_conductivity_W_per_m_K": 1.8, "conductivity_in_100_nm_grains_W_per_m_K": 1.1, "conductivity_by_axis_within_one_100_nm_grain_W_per_m_K": {"a": 0.95, "b": 1.4, "c": 0.88}, "frequency_below_which_heat_is_carried_in_100_nm_grains_cm-1": {"50%": 32, "90%": 76}, "percent_of_heat_by_the_lowest_three_branches_in_100_nm_grains": 53, "lattice_thermal_diffusivity_mm2_per_s": 1.4, "isochoric_heat_capacity_MJ_per_m3_K": 1.24, "heat_carriers": {"median_free_path_nm": 61, "median_speed_km_per_s": 1.5, "median_lifetime_ps": 32, "percent_of_heat_capacity_that_carries_half_the_heat": 0.61}, "frequency_below_which_heat_is_carried_cm-1": {"50%": 20, "90%": 57}, "percent_of_heat_by_frequency_cm-1": {"0 to 10": 15, "10 to 20": 34, "20 to 30": 17, "30 to 40": 11, "40 to 50": 10, "50 to 60": 4, "60 to 70": 2, "70 to 80": 2, "80 to 90": 1, "over 90": 4}, "percent_of_heat_by_branch": {"1": 25, "2": 30, "3": 14, "4": 10, "5": 5, "6": 5, "7 to 18": 11}, "modes_that_carry_the_most_heat": [{"branch": 2, "at": "q = (0, 0, 1/13)", "equivalent_wavevectors": 2, "frequency_cm-1": 7, "speed_km_per_s": 1.6, "lifetime_ps": 450, "percent_of_heat": 2.3}, {"branch": 3, "at": "q = (1/5, 0, 0)", "equivalent_wavevectors": 2, "frequency_cm-1": 17, "speed_km_per_s": 3.3, "lifetime_ps": 98, "percent_of_heat": 2.2}, {"branch": 3, "at": "q = (0, 0, 1/13)", "equivalent_wavevectors": 2, "frequency_cm-1": 15, "speed_km_per_s": 3.4, "lifetime_ps": 99, "percent_of_heat": 2.2}, {"branch": 2, "at": "q = (1/5, 0, 0)", "equivalent_wavevectors": 2, "frequency_cm-1": 9, "speed_km_per_s": 1.8, "lifetime_ps": 290, "percent_of_heat": 2.0}, {"branch": 1, "at": "q = (0, 0, 1/13)", "equivalent_wavevectors": 2, "frequency_cm-1": 6, "speed_km_per_s": 1.6, "lifetime_ps": 400, "percent_of_heat": 1.9}, {"branch": 2, "at": "q = (0, 1/17, 1/13)", "equivalent_wavevectors": 4, "frequency_cm-1": 10, "speed_km_per_s": 1.9, "lifetime_ps": 140, "percent_of_heat": 1.9}, {"branch": 3, "at": "q = (1/5, 0, −1/13)", "equivalent_wavevectors": 2, "frequency_cm-1": 17, "speed_km_per_s": 3.4, "lifetime_ps": 73, "percent_of_heat": 1.8}, {"branch": 1, "at": "q = (1/5, 0, −1/13)", "equivalent_wavevectors": 2, "frequency_cm-1": 7, "speed_km_per_s": 1.5, "lifetime_ps": 370, "percent_of_heat": 1.7}], "heat_capacity_weighted_anharmonic_linewidth_percent_of_frequency": 3.2, "that_linewidth_without_four_phonon_scattering_percent": 2.1, "cubic_forces_at_classical_thermal_displacements_percent_of_harmonic": 25, "four_phonon_percent_of_heat_carrying_phonons_scattering": 32, "tunnelling_percent_of_conductivity": 3}, "ground_state": {"method": "r²SCAN+rVV10", "program": "dft", "energy_above_hull_meV_per_atom": 21, "magnetic_order": "antiferromagnetic"}, "notes_on_the_results": {"notes": ["The forces are those of the antiferromagnetic state that was calculated, at 0 K. Its spins then have less symmetry than the crystal, so the fit averages the force constants over their domains, and misses the harmonic forces by 0.7%. Heat that the spins carry is left out, and so is their scattering of phonons. That scattering would lower the lattice's part, above all where the spins are disordered. In our test at 300 K, MnF₂, MnO and MnTe, and NiO and Fe₂O₃ with a U, came out at 0.7 to 1.4 times their measured conductivities, but Cr₂O₃ at 3.4 times.", "The conductivity would be 57% higher without four-phonon scattering, and 1% lower in the relaxation-time approximation.", "Our own correction for the longest sound waves, which phono3py's mesh samples poorly, gives 13% of the conductivity.", "The grains' walls are taken to scatter every phonon. The conductivity in grains includes 0.06 W/(m K) of tunnelling, which was calculated again with the walls' scattering added to the modes' widths. The values by axis within one grain include tunnelling.", "Tunnelling isn't calculated again for the mean values without four-phonon scattering and with one isotope of each element, but is held at 0.06 W/(m K).", "By the fitted force constants, the lowest optical mode at Γ is 27 cm⁻¹, moving the atoms mostly along b, with 48% of its kinetic energy on Te (27% on Te2 and 14% on Te3) and 37% on Ag; and the lowest mode of the waves that double the cell, at the zone-boundary point q = (1, 0, 0), is 20 cm⁻¹, moving the atoms mostly along b, with 50% of its kinetic energy on Te (37% on Te2) and 41% on Ag. Under 40 cm⁻¹ the fit can be off by tens of cm⁻¹, and can hide a weak instability. A mode can be low because its atoms are heavy, so these shares needn't show which atom is held most loosely.", "A separate calculation of its harmonic spectrum, by frozen waves, found no imaginary mode at its own wavevectors."]}, "run_times": {"this_property": ["Drawing of randomly displaced supercells: 2 s on 4 vCPUs (Intel Xeon).", "r²SCAN+rVV10 single point, 122 runs (spin-polarised): from 16 s (36 atoms, 6 k-points) to 2.1 min (60 atoms, 4 k-points) on 16 vCPUs, summing to 78 min.", "PBEsol+U single point, 4 runs (12 atoms, spin-polarised): from 8 s (18 k-points, light settings) to 22 s (24 k-points) on 4 vCPUs (AMD EPYC), summing to 53 s.", "PBEsol+U single point, 2 runs (12 atoms, spin-polarised): 20 s (100 k-points) and 24 s (128 k-points) on 16 vCPUs (AMD EPYC).", "PBEsol+U search for the lowest filling of the orbitals, 2 runs (12 atoms, 8 k-points, spin-polarised, light settings): 6 to 14 s each on 4 vCPUs (AMD EPYC).", "PBEsol+U relaxation (12 atoms, 60 k-points, spin-polarised, 6 steps): 34 s on 16 vCPUs (AMD EPYC).", "PBEsol+U single point with band energies, 2 runs (12 atoms, 100 k-points, spin-polarised): 37 s (bands at 29 k-points) and 63 s (bands at 197 k-points) on 16 vCPUs (AMD EPYC).", "PBEsol+U DFPT permittivity and Born charges with their ground state (12 atoms, 100 k-points, further k-points of its own for the field's response, spin-polarised): 7.1 min on 16 vCPUs (AMD EPYC).", "phono3py and FourPhonon, phonon Boltzmann transport with three-phonon scattering and randomly sampled four-phonon processes, after a fit of force constants to given forces (6 atoms, 2,210 three-phonon q-points): 6.8 min on 16 vCPUs (AMD EPYC).", "Together these used 25 vCPU-hours."]}}